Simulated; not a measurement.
{"formula": "La2NiIrZn4", "space_group": "Amm2", "property": "plasma frequency and Fermi velocity", "method": {"name": "r²SCAN", "program": "The DFT code and BoltzTraP2 26.3.1", "known_error": "In our tests on 28 metals, its plasma frequencies missed the measured ones by 13% in the median and were mostly too high, most of all in the magnets Fe and FeSn, at 1.7 and 2.6 times the measured."}, "notes": ["BoltzTraP2 interpolated the bands from 594 irreducible k-points. The sums over the Fermi surface are at 300 K, without spin–orbit coupling. The plasma frequency is Drude's, unscreened. All electrons are taken to have one mean free path λ, which isn't calculated. Correlations that make electrons heavier are left out."], "values": {"plasma_frequency_eV": 3.86, "rms_fermi_velocity_1e5_m_per_s": 4.9, "resistivity_times_mean_free_path_1e-16_ohm_m2": 17.2, "lowest_plasma_frequency_eV": 2.9, "highest_plasma_frequency_eV": 4.74, "resistivity_times_mean_free_path_along_best_axis_1e-16_ohm_m2": 11.4, "resistivity_times_mean_free_path_along_worst_axis_1e-16_ohm_m2": 29.8}, "structure": {"cell": {"a": 7.626, "b": 4.051, "c": 9.928}, "sites": [["La", "2a", 0, 0, 0], ["La", "2b", 0.5, 0, 0.1167], ["Ni", "2a", 0, 0, 0.2688], ["Ir", "2b", 0.5, 0, 0.8418], ["Zn", "4c", 0.1902, 0, 0.7181], ["Zn", "4c", 0.2916, 0, 0.3929]], "relaxed_in": "r²SCAN", "starting_structure": "a calculated one from the Open Quantum Materials Database"}, "ground_state": {"method": "r²SCAN", "program": "dft", "energy_above_hull_meV_per_atom": 10, "magnetic_order": "none"}, "notes_on_the_results": {"notes": ["The plasma frequency is 4.74 eV along b, 3.73 along a and 2.90 along c, with a root mean square of 3.86. On their own k-mesh, these sums have 0.46 states per eV and atom at the Fermi level.", "The resistivity times λ is 11.4 × 10⁻¹⁶ Ω m² along b, 18.9 along a and 29.8 along c, with a harmonic mean of 17.2."]}, "run_times": {"this_property": ["r²SCAN single point with band energies (8 atoms, 288 k-points, bands at 90 k-points): 28 s on 4 vCPUs (AMD EPYC).", "r²SCAN single point with band energies, 4 runs (8 atoms, 288 k-points): from 16 s (bands at 248 k-points) to 23 s (bands at 320 k-points) on 16 vCPUs (AMD EPYC), summing to 83 s.", "BoltzTraP2, band interpolation and Boltzmann transport, 3 runs (8 atoms, 5 bands): from 5 s (90 irreducible k-points) to 7 s (594 irreducible k-points) on 4 vCPUs (AMD EPYC), summing to 17 s.", "Together these used 25 vCPU-minutes."]}}